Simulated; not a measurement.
{"material": "β-Al₀.₅In₀.₂₅Ga₁.₂₅O₃/β-AlGaO₃ on β-Al₀.₅In₀.₂₅Ga₁.₂₅O₃(010)", "family": "junctions of β-Ga₂O₃'s alloys", "design": {"substrate": "beta-Al0.5In0.25Ga1.25O3", "face": "010", "first": "beta-Al0.5In0.25Ga1.25O3", "second": "beta-AlGaO3"}, "junction": "β-Al₀.₅In₀.₂₅Ga₁.₂₅O₃/β-AlGaO₃ on β-Al₀.₅In₀.₂₅Ga₁.₂₅O₃(010)", "structure": "β-gallia", "substrate": "β-Al₀.₅In₀.₂₅Ga₁.₂₅O₃", "face": "(010)", "method": {"program": "dft", "version": "0.2.0 for most permittivities and relaxations of superlattices", "settings": "PAW at 520 eV. Each layer is relaxed in r²SCAN as a strained bulk crystal. Its band edges are those of a dielectric-dependent hybrid, which is PBE0 with its share of exact exchange set once to the inverse of the layer's electronic permittivity in r²SCAN. r²SCAN adds the shifts from a finer k-mesh and from spin–orbit coupling. The potentials at the atoms of an r²SCAN superlattice line up the two layers, whose middles are held while the interfaces relax, and the barriers are the mean of its two interfaces'."}, "check_against_measurements": {"summary": "The barrier for electrons was compared with 10 measured junctions of β-(Al,Ga)₂O₃ on β-Ga₂O₃ (Bhuiyan et al., 2020, 2021 and 2023; Wakabayashi et al., 2018), each a valence offset from photoemission plus measured gaps, with up to 52% Al, which was rounded to eighths. Its mean error was 0.07 eV in a value and 0.12 eV in a change between two junctions, but nine of the ten come from one laboratory and are uncertain by 0.15 to 0.2 eV, and four are on (100), which isn't offered here since its calculated value depends by up to 0.2 eV on where the alloy's cell is cut. The barrier for holes, on which the type of alignment rests, failed its check, and the face's effect, alloys with In or more Al, other substrates and the gaps are unchecked.", "properties": {"barrier for electrons": {"bar": "met", "least_change_taken_as_resolved": "0.2 eV"}}, "failed": {"barrier for holes": "an error in a change of 0.133 eV, against a bar of 0.06 and 0.125 for predicting no change"}}, "warnings": "An alloy is one small ordered cell, the interfaces are undoped, and the atoms don't vibrate. Whether a layer could be grown, or would relax its strain, separate or take another structure, is untested.", "definitions": "The barrier for electrons is the second layer's conduction edge less the first's, and that for holes is the first's valence edge less the second's. Of the four methods, the last is the result, and the only one that the check against measurements speaks of. The substrate only sets the lattice in the plane. Strain is positive under tension, against a lattice that in an alloy is interpolated linearly between calculated ones.", "barriers_from_the_first_layer_into_the_second_eV": {"r²SCAN": {"electrons": 0.756, "holes": -0.091}, "HSE06": {"electrons": 0.754, "holes": -0.048}, "dielectric-dependent hybrid": {"electrons": 0.833, "holes": 0.091}, "that hybrid with spin–orbit coupling": {"electrons": 0.832, "holes": 0.09}}, "calculated_alignment": "between straddling and staggered, as one barrier is under 0.1 eV", "layers": [{"material": "β-Al₀.₅In₀.₂₅Ga₁.₂₅O₃", "is_an_ordered_model_of_an_alloy": true, "strains_along_the_cell_vectors_in_the_plane_percent": [0.0, 0.0], "principal_strains_in_the_plane_percent": [0.0, 0.0], "strain_along_the_growth_percent": -0.26, "mean_bonds_A": {"In–O": 2.133, "Ga–O": 1.997, "Al–O": 1.956, "Ga–O in tetrahedra": 1.845}, "electronic_permittivity_r2scan": 3.59, "share_of_exact_exchange": 0.278, "orbitals_of_the_edges_r2scan": {"valence": {"O 2p": 0.983, "Ga 3d": 0.01}, "conduction": {"O 2s": 0.294, "O 2p": 0.065, "In 5s": 0.135, "Ga 4s": 0.416, "Ga 4p": 0.007, "Al 3s": 0.076}}, "gap_eV": {"r²SCAN": 3.026, "HSE06": 4.128, "dielectric-dependent hybrid": 5.133, "that hybrid with spin–orbit coupling": 5.135}, "structure_before_relaxing_A": {"symbols": ["O", "O", "O", "O", "O", "O", "O", "O", "O", "O", "O", "O", "In", "Ga", "Al", "Al", "Ga", "Ga", "Ga", "Ga"], "cell": [[5.814, 0.0, 0.0], [-2.852713, 11.989287, 0.0], [0.0, 0.0, 3.054]], "positions": [[0.168842, 1.978232, 0.0], [2.779763, 2.074147, 0.0], [0.079252, 5.946686, 0.0], [2.882035, 6.042601, 0.0], [0.181524, 9.91514, 0.0], [2.792444, 10.011055, 0.0], [4.308391, 0.047957, 1.527], [1.607881, 3.920497, 1.527], [4.218801, 4.016411, 1.527], [-1.257514, 7.972876, 1.527], [1.353406, 8.06879, 1.527], [-1.347104, 11.94133, 1.527], [3.018482, 4.076358, 0.0], [-0.057195, 7.912929, 0.0], [1.369162, 1.918286, 1.527], [1.592125, 10.071001, 1.527], [4.365386, 1.079036, 0.0], [-1.404099, 10.910251, 0.0], [0.022258, 4.915608, 1.527], [2.939029, 7.073679, 1.527]]}, "structure_after_relaxing_A": {"symbols": ["O", "O", "O", "O", "O", "O", "O", "O", "O", "O", "O", "O", "In", "Ga", "Al", "Al", "Ga", "Ga", "Ga", "Ga"], "cell": [[5.814, 0.0, 0.0], [-2.852713, 11.989287, 0.0], [0.0, 0.0, 3.045912]], "positions": [[0.172324, 1.80546, 0.0], [2.689821, 1.903911, 0.0], [0.147799, 6.020946, 0.0], [2.925461, 6.211402, 0.0], [0.210551, 9.965958, 0.0], [2.737432, 10.048423, 0.0], [4.296041, -0.041287, 1.522956], [1.470456, 3.772472, 1.522956], [4.379164, 3.9762, 1.522956], [-1.200866, 8.04563, 1.522956], [1.384068, 8.200569, 1.522956], [-1.391651, 11.920697, 1.522956], [2.981441, 4.074478, 0.0], [-0.000497, 7.982445, 0.0], [1.304822, 1.783593, 1.522956], [1.573304, 10.115586, 1.522956], [4.331467, 0.992159, 0.0], [-1.431858, 10.891404, 0.0], [0.059233, 4.983225, 1.522956], [2.974358, 7.239599, 1.522956]]}}, {"material": "β-AlGaO₃", "is_an_ordered_model_of_an_alloy": true, "strains_along_the_cell_vectors_in_the_plane_percent": [1.75, 2.44], "principal_strains_in_the_plane_percent": [1.6, 2.82], "strain_along_the_growth_percent": -1.8, "mean_bonds_A": {"Al–O": 1.946, "Ga–O in tetrahedra": 1.857}, "electronic_permittivity_r2scan": 3.37, "share_of_exact_exchange": 0.296, "orbitals_of_the_edges_r2scan": {"valence": {"O 2p": 0.98, "Ga 4p": 0.008}, "conduction": {"O 2s": 0.298, "O 2p": 0.061, "Al 3s": 0.199, "Ga 4s": 0.422, "Ga 4p": 0.019}}, "gap_eV": {"r²SCAN": 3.691, "HSE06": 4.834, "dielectric-dependent hybrid": 6.057, "that hybrid with spin–orbit coupling": 6.057}, "structure_before_relaxing_A": {"symbols": ["O", "O", "O", "O", "O", "O", "O", "O", "O", "O", "O", "O", "Al", "Al", "Al", "Al", "Ga", "Ga", "Ga", "Ga"], "cell": [[5.814, 0.0, 0.0], [-2.852713, 11.989287, 0.0], [0.0, 0.0, 2.935245]], "positions": [[0.168842, 1.978232, 0.0], [2.779763, 2.074147, 0.0], [0.079252, 5.946686, 0.0], [2.882035, 6.042601, 0.0], [0.181524, 9.91514, 0.0], [2.792444, 10.011055, 0.0], [4.308391, 0.047957, 1.467623], [1.607881, 3.920497, 1.467623], [4.218801, 4.016411, 1.467623], [-1.257514, 7.972876, 1.467623], [1.353406, 8.06879, 1.467623], [-1.347104, 11.94133, 1.467623], [3.018482, 4.076358, 0.0], [-0.057195, 7.912929, 0.0], [1.369162, 1.918286, 1.467623], [1.592125, 10.071001, 1.467623], [4.365386, 1.079036, 0.0], [-1.404099, 10.910251, 0.0], [0.022258, 4.915608, 1.467623], [2.939029, 7.073679, 1.467623]]}, "structure_after_relaxing_A": {"symbols": ["O", "O", "O", "O", "O", "O", "O", "O", "O", "O", "O", "O", "Al", "Al", "Al", "Al", "Ga", "Ga", "Ga", "Ga"], "cell": [[5.814, 0.0, 0.0], [-2.852713, 11.989287, 0.0], [0.0, 0.0, 2.920451]], "positions": [[0.2152, 1.943654, 0.0], [2.776274, 2.108285, 0.0], [0.084846, 6.012184, 0.0], [2.876441, 5.977103, 0.0], [0.185013, 9.881002, 0.0], [2.746087, 10.045633, 0.0], [4.302798, -0.017541, 1.460226], [1.61137, 3.886358, 1.460226], [4.172444, 4.050989, 1.460226], [-1.211157, 7.938298, 1.460226], [1.349917, 8.102929, 1.460226], [-1.341511, 12.006828, 1.460226], [2.980272, 4.085038, 0.0], [-0.018985, 7.904249, 0.0], [1.407372, 1.909606, 1.460226], [1.553915, 10.079681, 1.460226], [4.381718, 1.092748, 0.0], [-1.420431, 10.896539, 0.0], [0.005925, 4.901895, 1.460226], [2.955362, 7.087392, 1.460226]]}}], "superlattice": {"thicknesses_A": {"β-Al₀.₅In₀.₂₅Ga₁.₂₅O₃": 10.7, "β-AlGaO₃": 10.2}, "atoms_held": [2, 5, 9, 12, 16, 19, 22, 25, 29, 32, 36, 39, 44, 47, 50, 53, 58, 61, 64, 67, 71, 74, 78, 81, 85, 88, 93, 96, 100, 103, 107, 110, 113, 116, 121, 124, 127, 130, 135, 138], "structure_before_relaxing_A": {"symbols": ["O", "O", "O", "O", "O", "O", "O", "O", "O", "O", "O", "O", "O", "O", "O", "O", "O", "O", "O", "O", "O", "O", "O", "O", "O", "O", "O", "O", "O", "O", "O", "O", "O", "O", "O", "O", "O", "O", "O", "O", "O", "O", "In", "In", "In", "In", "Ga", "Ga", "Ga", "Al", "Al", "Al", "Al", "Al", "Al", "Al", "Ga", "Ga", "Ga", "Ga", "Ga", "Ga", "Ga", "Ga", "Ga", "Ga", "Ga", "Ga", "Ga", "Ga", "O", "O", "O", "O", "O", "O", "O", "O", "O", "O", "O", "O", "O", "O", "O", "O", "O", "O", "O", "O", "O", "O", "O", "O", "O", "O", "O", "O", "O", "O", "O", "O", "O", "O", "O", "O", "O", "O", "O", "O", "O", "O", "Al", "Al", "Al", "Al", "Al", "Al", "Al", "Al", "Al", "Al", "Al", "Al", "Al", "Al", "Ga", "Ga", "Ga", "Ga", "Ga", "Ga", "Ga", "Ga", "Ga", "Ga", "Ga", "Ga", "Ga", "Ga"], "cell": [[5.814, 0.0, 0.0], [-2.852713, 11.989287, 0.0], [0.0, 0.0, 20.88227]], "positions": [[0.172324, 1.80546, 0.0], [0.172324, 1.80546, 3.045912], [0.172324, 1.80546, 6.091824], [0.172324, 1.80546, 9.137736], [2.689821, 1.903911, 3.045912], [2.689821, 1.903911, 6.091824], [2.689821, 1.903911, 9.137736], [0.147799, 6.020946, 0.0], [0.147799, 6.020946, 3.045912], [0.147799, 6.020946, 6.091824], [0.147799, 6.020946, 9.137736], [2.925461, 6.211402, 3.045912], [2.925461, 6.211402, 6.091824], [2.925461, 6.211402, 9.137736], [0.210551, 9.965958, 0.0], [0.210551, 9.965958, 3.045912], [0.210551, 9.965958, 6.091824], [0.210551, 9.965958, 9.137736], [2.737432, 10.048423, 3.045912], [2.737432, 10.048423, 6.091824], [2.737432, 10.048423, 9.137736], [1.443328, 11.948, 1.522956], [1.443328, 11.948, 4.568868], [1.443328, 11.948, 7.61478], [1.470456, 3.772472, 1.522956], [1.470456, 3.772472, 4.568868], [1.470456, 3.772472, 7.61478], [1.470456, 3.772472, 10.660692], [4.379164, 3.9762, 1.522956], [4.379164, 3.9762, 4.568868], [4.379164, 3.9762, 7.61478], [-1.200866, 8.04563, 1.522956], [-1.200866, 8.04563, 4.568868], [-1.200866, 8.04563, 7.61478], [-1.200866, 8.04563, 10.660692], [1.384068, 8.200569, 1.522956], [1.384068, 8.200569, 4.568868], [1.384068, 8.200569, 7.61478], [-1.391651, 11.920697, 1.522956], [-1.391651, 11.920697, 4.568868], [-1.391651, 11.920697, 7.61478], [-1.391651, 11.920697, 10.660692], [2.981441, 4.074478, 0.0], [2.981441, 4.074478, 3.045912], [2.981441, 4.074478, 6.091824], [2.981441, 4.074478, 9.137736], [-0.000497, 7.982445, 3.045912], [-0.000497, 7.982445, 6.091824], [-0.000497, 7.982445, 9.137736], [1.304822, 1.783593, 1.522956], [1.304822, 1.783593, 4.568868], [1.304822, 1.783593, 7.61478], [1.573304, 10.115586, 1.522956], [1.573304, 10.115586, 4.568868], [1.573304, 10.115586, 7.61478], [1.573304, 10.115586, 10.660692], [4.331467, 0.992159, 0.0], [4.331467, 0.992159, 3.045912], [4.331467, 0.992159, 6.091824], [4.331467, 0.992159, 9.137736], [-1.431858, 10.891404, 3.045912], [-1.431858, 10.891404, 6.091824], [-1.431858, 10.891404, 9.137736], [0.059233, 4.983225, 1.522956], [0.059233, 4.983225, 4.568868], [0.059233, 4.983225, 7.61478], [2.974358, 7.239599, 1.522956], [2.974358, 7.239599, 4.568868], [2.974358, 7.239599, 7.61478], [2.974358, 7.239599, 10.660692], [0.2152, 1.943654, 12.120917], [0.2152, 1.943654, 15.041368], [0.2152, 1.943654, 17.961819], [2.776274, 2.108285, 12.120917], [2.776274, 2.108285, 15.041368], [2.776274, 2.108285, 17.961819], [2.776274, 2.108285, -0.0], [0.084846, 6.012184, 12.120917], [0.084846, 6.012184, 15.041368], [0.084846, 6.012184, 17.961819], [2.876441, 5.977103, 12.120917], [2.876441, 5.977103, 15.041368], [2.876441, 5.977103, 17.961819], [2.876441, 5.977103, -0.0], [0.185013, 9.881002, 12.120917], [0.185013, 9.881002, 15.041368], [0.185013, 9.881002, 17.961819], [2.746087, 10.045633, 12.120917], [2.746087, 10.045633, 15.041368], [2.746087, 10.045633, 17.961819], [2.746087, 10.045633, -0.0], [1.450085, 11.971746, 10.660692], [1.450085, 11.971746, 13.581143], [1.450085, 11.971746, 16.501594], [1.450085, 11.971746, 19.422045], [1.61137, 3.886358, 13.581143], [1.61137, 3.886358, 16.501594], [1.61137, 3.886358, 19.422045], [4.172444, 4.050989, 10.660692], [4.172444, 4.050989, 13.581143], [4.172444, 4.050989, 16.501594], [4.172444, 4.050989, 19.422045], [-1.211157, 7.938298, 13.581143], [-1.211157, 7.938298, 16.501594], [-1.211157, 7.938298, 19.422045], [1.349917, 8.102929, 10.660692], [1.349917, 8.102929, 13.581143], [1.349917, 8.102929, 16.501594], [1.349917, 8.102929, 19.422045], [1.511202, 0.017541, 13.581143], [1.511202, 0.017541, 16.501594], [1.511202, 0.017541, 19.422045], [2.980272, 4.085038, 12.120917], [2.980272, 4.085038, 15.041368], [2.980272, 4.085038, 17.961819], [-0.018985, 7.904249, 12.120917], [-0.018985, 7.904249, 15.041368], [-0.018985, 7.904249, 17.961819], [-0.018985, 7.904249, -0.0], [1.407372, 1.909606, 10.660692], [1.407372, 1.909606, 13.581143], [1.407372, 1.909606, 16.501594], [1.407372, 1.909606, 19.422045], [1.553915, 10.079681, 13.581143], [1.553915, 10.079681, 16.501594], [1.553915, 10.079681, 19.422045], [4.381718, 1.092748, 12.120917], [4.381718, 1.092748, 15.041368], [4.381718, 1.092748, 17.961819], [-1.420431, 10.896539, 12.120917], [-1.420431, 10.896539, 15.041368], [-1.420431, 10.896539, 17.961819], [-1.420431, 10.896539, -0.0], [0.005925, 4.901895, 10.660692], [0.005925, 4.901895, 13.581143], [0.005925, 4.901895, 16.501594], [0.005925, 4.901895, 19.422045], [2.955362, 7.087392, 13.581143], [2.955362, 7.087392, 16.501594], [2.955362, 7.087392, 19.422045]]}, "structure_after_relaxing_A": {"symbols": ["O", "O", "O", "O", "O", "O", "O", "O", "O", "O", "O", "O", "O", "O", "O", "O", "O", "O", "O", "O", "O", "O", "O", "O", "O", "O", "O", "O", "O", "O", "O", "O", "O", "O", "O", "O", "O", "O", "O", "O", "O", "O", "In", "In", "In", "In", "Ga", "Ga", "Ga", "Al", "Al", "Al", "Al", "Al", "Al", "Al", "Ga", "Ga", "Ga", "Ga", "Ga", "Ga", "Ga", "Ga", "Ga", "Ga", "Ga", "Ga", "Ga", "Ga", "O", "O", "O", "O", "O", "O", "O", "O", "O", "O", "O", "O", "O", "O", "O", "O", "O", "O", "O", "O", "O", "O", "O", "O", "O", "O", "O", "O", "O", "O", "O", "O", "O", "O", "O", "O", "O", "O", "O", "O", "O", "O", "Al", "Al", "Al", "Al", "Al", "Al", "Al", "Al", "Al", "Al", "Al", "Al", "Al", "Al", "Ga", "Ga", "Ga", "Ga", "Ga", "Ga", "Ga", "Ga", "Ga", "Ga", "Ga", "Ga", "Ga", "Ga"], "cell": [[5.814, 0.0, 0.0], [-2.852713, 11.989287, 0.0], [0.0, 0.0, 20.88227]], "positions": [[0.177961, 1.864872, 0.038989], [0.169796, 1.815545, 3.058618], [0.172324, 1.80546, 6.091824], [0.177822, 1.86096, 9.129801], [2.689311, 1.913924, 3.057185], [2.689821, 1.903911, 6.091824], [2.702854, 1.928144, 9.130599], [0.118041, 6.043012, 0.02098], [0.15208, 6.025059, 3.055689], [0.147799, 6.020946, 6.091824], [0.109088, 5.973215, 9.146529], [2.936944, 6.223488, 3.050191], [2.925461, 6.211402, 6.091824], [2.90908, 6.205602, 9.099615], [0.190973, 9.905431, 0.026256], [0.208617, 9.961353, 3.048506], [0.210551, 9.965958, 6.091824], [0.203261, 9.946511, 9.142065], [2.739685, 10.029047, 3.052341], [2.737432, 10.048423, 6.091824], [2.738592, 10.042564, 9.119361], [1.438631, 11.941807, 1.550514], [1.443328, 11.948, 4.568868], [1.44331, 11.946223, 7.611859], [1.486227, 3.790559, 1.526165], [1.470456, 3.772472, 4.568868], [1.486652, 3.777139, 7.627426], [1.547937, 3.833612, 10.764523], [4.397364, 3.972366, 1.517988], [4.379164, 3.9762, 4.568868], [4.374161, 3.963789, 7.633489], [-1.168692, 8.0318, 1.482033], [-1.200866, 8.04563, 4.568868], [-1.199878, 8.044479, 7.618595], [-1.212642, 7.98683, 10.694244], [1.360948, 8.183984, 1.497453], [1.384068, 8.200569, 4.568868], [1.374447, 8.195832, 7.614738], [-1.392006, 11.934247, 1.54718], [-1.391651, 11.920697, 4.568868], [-1.391797, 11.933551, 7.608914], [-1.368275, 11.960587, 10.619294], [3.011222, 4.096972, -0.01829], [2.989815, 4.090841, 3.039492], [2.981441, 4.074478, 6.091824], [3.005264, 4.094102, 9.188477], [-0.005934, 7.976209, 3.038019], [-0.000497, 7.982445, 6.091824], [-0.02186, 7.943698, 9.155815], [1.317755, 1.808475, 1.552441], [1.304822, 1.783593, 4.568868], [1.315583, 1.805326, 7.604472], [1.558242, 10.100816, 1.545137], [1.573304, 10.115586, 4.568868], [1.568208, 10.106639, 7.608467], [1.55998, 10.094699, 10.620327], [4.351572, 1.011649, 0.053892], [4.329866, 1.003791, 3.059327], [4.331467, 0.992159, 6.091824], [4.348646, 1.009079, 9.116365], [-1.435743, 10.887331, 3.055055], [-1.431858, 10.891404, 6.091824], [-1.431125, 10.894321, 9.120207], [0.072446, 4.995606, 1.530003], [0.059233, 4.983225, 4.568868], [0.061299, 4.96794, 7.607209], [2.984347, 7.27251, 1.54254], [2.974358, 7.239599, 4.568868], [2.970649, 7.249773, 7.601978], [2.958301, 7.159542, 10.658965], [0.213345, 1.882173, 12.109047], [0.2152, 1.943654, 15.041368], [0.21375, 1.890407, 17.959902], [2.769672, 2.082046, 12.121278], [2.776274, 2.108285, 15.041368], [2.769435, 2.088063, 17.963396], [2.704807, 1.932098, 0.043966], [0.106281, 6.053122, 12.126283], [0.084846, 6.012184, 15.041368], [0.112264, 6.057455, 17.936174], [2.875413, 5.987256, 12.086947], [2.876441, 5.977103, 15.041368], [2.882329, 6.003055, 17.993101], [2.908033, 6.198352, 0.072094], [0.185146, 9.89201, 12.12306], [0.185013, 9.881002, 15.041368], [0.186387, 9.88885, 17.951637], [2.73853, 10.048063, 12.101974], [2.746087, 10.045633, 15.041368], [2.743965, 10.03365, 17.970169], [2.735449, 10.04329, 0.050869], [1.444427, 11.956404, 10.627298], [1.449183, 11.970406, 13.578337], [1.450085, 11.971746, 16.501594], [1.441901, 11.951122, 19.433792], [1.608484, 3.886539, 13.587687], [1.61137, 3.886358, 16.501594], [1.54804, 3.847901, 19.302054], [4.272023, 4.017486, 10.845129], [4.173807, 4.061534, 13.612083], [4.172444, 4.050989, 16.501594], [4.28843, 4.030403, 19.228613], [-1.214905, 7.941127, 13.585783], [-1.211157, 7.938298, 16.501594], [-1.178033, 7.980384, 19.425065], [1.363286, 8.14977, 10.677239], [1.353426, 8.108376, 13.58303], [1.349917, 8.102929, 16.501594], [1.351533, 8.141936, 19.430732], [1.511007, 0.002098, 13.57182], [1.511202, 0.017541, 16.501594], [1.487158, -0.028815, 19.443089], [2.974314, 4.063565, 12.178767], [2.980272, 4.085038, 15.041368], [2.975437, 4.077596, 17.910391], [-0.008366, 7.938361, 12.137227], [-0.018985, 7.904249, 15.041368], [-0.009123, 7.933706, 17.950283], [0.008034, 7.961298, 0.011311], [1.357351, 1.839571, 10.622029], [1.40126, 1.884549, 13.570279], [1.407372, 1.909606, 16.501594], [1.361599, 1.843216, 19.436825], [1.55501, 10.088727, 13.57648], [1.553915, 10.079681, 16.501594], [1.55454, 10.089916, 19.442438], [4.367373, 1.071152, 12.098858], [4.381718, 1.092748, 15.041368], [4.368532, 1.080174, 17.972767], [-1.42562, 10.885035, 12.103949], [-1.420431, 10.896539, 15.041368], [-1.425449, 10.888939, 17.960001], [-1.427237, 10.879434, 0.046697], [0.03315, 4.935179, 10.678263], [0.004913, 4.915414, 13.573418], [0.005925, 4.901895, 16.501594], [0.041739, 4.964778, 19.396003], [2.9544, 7.082684, 13.571372], [2.955362, 7.087392, 16.501594], [2.975222, 7.18081, 19.41596]]}}, "run_times": ["r²SCAN relaxation of a strained layer in the DFT code, 2 runs (20 atoms): 17 to 45 s each on 16 vCPUs (AMD EPYC, Intel Xeon).", "r²SCAN bands and permittivity of a strained layer in the DFT code, 2 runs (20 atoms): 70 to 126 s each on 16 vCPUs (AMD EPYC).", "r²SCAN, HSE06, dielectric-dependent hybrid and spin–orbit levels of a strained layer in the DFT code, 2 runs (20 atoms): 46 to 173 s each on 16 vCPUs (AMD EPYC, Intel Xeon).", "r²SCAN relaxation of the superlattice (140 atoms): 116 s on 16 vCPUs (AMD EPYC)."]}